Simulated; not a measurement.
{"formula": "BaCaMgSn2", "space_group": "I-4m2", "property": "Bader charges", "method": {"name": "r²SCAN, with Bader's analysis of the density", "program": "our DFT code", "known_error": "In our tests on over 100 crystals, our DFT code's and VASP's mean charges of an element differed by 0.01 e in the median, and by about 0.3 e at most, in perchlorates, where our DFT code's match a calculation with all the electrons."}, "notes": ["A Bader charge is not an oxidation state: in a salt it's usually smaller, and in an alloy it also counts how the atoms share the space.", "Our own script averages the atoms' charges, and gives any maximum of the density on a bond between two like atoms of a non-metal or metalloid to those atoms.", "Electrons between the atoms, as in an electride, count as an atom's unless the density has a maximum there.", "The values leave out spin–orbit coupling."], "values": {"mean_charges_e": {"Ba": 1.27, "Ca": 1.3, "Mg": 1.28, "Sn": -1.93}, "mean_basin_volumes_Å3": {"Ba": 32.1, "Ca": 15.9, "Mg": 11.5, "Sn": 52.8}}, "structure": {"cell": {"a": 5.057, "c": 12.905}, "sites": [["Ba", "2a", 0, 0, 0], ["Ca", "2c", 0, 0.5, 0.25], ["Mg", "2d", 0, 0.5, 0.75], ["Sn", "4e", 0, 0, 0.3875]], "relaxed_in": "r²SCAN", "starting_structure": "a calculated one from the Alexandria database"}, "ground_state": {"method": "r²SCAN", "program": "our DFT code", "energy_above_hull_meV_per_atom": 89, "magnetic_order": "none"}, "run_times": {"this_property": ["Our DFT code, r²SCAN single point with Bader charges (5 atoms, 576 k-points): 13 s on 4 vCPUs (AMD EPYC)."]}}